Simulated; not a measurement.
{"formula": "NiPuF6", "space_group": "R-3", "property": "orbital make-up of the electronic states", "method": {"name": "r²SCAN+U (U = 2.4 eV on Ni and 1 eV on Pu), with Löwdin's projections of the states", "program": "dft", "known_error": "We haven't tested it with a U on an f shell, and without a U another choice of orbitals often changes a share by 10 to 60% of itself, and typically moves a centre by 0.1 eV, or by 0.3 for an early metal's d and 0.7 for a metal's p."}, "notes": ["The DFT code projects the states on free atoms' orbitals, made orthogonal by Löwdin's method, and our own script averages over energy, so counts and shares are approximate.", "A shell's centre is the mean energy of the middle 80% of its filled states, over all its element's atoms, and its marks are the means around their 10% and 90% points. Its count includes its share of the bonds, so a formally empty shell has one too.", "What a shell has below the lowest energy that is counted, as in the 2s bands of N, O and F, is left out, so its count can be short.", "Energies are from the valence-band top, and states are counted down to −12 eV. A shell may have gaps between its marks, so its centre is a mean and needn't be a level. Weight in a distant band can pull a mark far out, and the centre too.", "The U lowers the filled states of the shell that it acts on and raises the empty ones, so these figures depend on its size.", "In reality the 5f states of Pu are much changed by spin–orbit coupling and by correlation, which are left out, so their figures are only a rough guide.", "The shares of the highest filled and the lowest empty state are means over any states that are degenerate with them. Those within 0.3 eV can differ, since a flatter band nearby can outweigh that state.", "The rest of the states lies in shells that aren't named, such as most elements' outer s, or in no orbital, as between the atoms. Most metals' empty p shells aren't projected on, so their neighbours' counts and shares take in part of that weight.", "The d shell of Pu is wide enough to take in part of the neighbours' states, so its weight in the filled states can be too high.", "The remaining notes are on the crystal's structure and ground state.", "In our tests on five chlorides and bromides, the gap in r²SCAN with a U was up to 1.5 eV too narrow. We have tested no fluoride, whose gap may be several eV too narrow.", "r²SCAN+U can choose the wrong magnetic order, or give one to a crystal that really has none."], "caution": "The crystal's structure or ground state is in some doubt; see the notes after the results.", "values": {"filled_shells": {"Ni 3d": {"electrons_per_atom": 8.1, "centre_eV": -1.69, "lower_mark_eV": -4.7, "upper_mark_eV": -0.4}, "Pu 6d": {"electrons_per_atom": 1.1, "centre_eV": -3.77, "lower_mark_eV": -4.9, "upper_mark_eV": -2.3}, "Pu 5f": {"electrons_per_atom": 4.6, "centre_eV": -1.13, "lower_mark_eV": -3.6, "upper_mark_eV": -0.1}, "F 2p": {"electrons_per_atom": 5.5, "centre_eV": -3.12, "lower_mark_eV": -4.7, "upper_mark_eV": -1.6}}, "shares_within_0.3_eV_of_the_valence_band_top_percent": {"Pu 5f": 53, "Ni 3d": 23, "F 2p": 22, "the rest": 2}, "shares_within_0.3_eV_of_the_conduction_band_bottom_percent": {"Pu 5f": 93, "F 2p": 5, "the rest": 2}, "shares_of_the_highest_filled_state_percent": {"Pu 5f": 52, "Ni 3d": 23, "F 2p": 23, "the rest": 2}, "shares_of_the_lowest_empty_state_percent": {"Pu 5f": 93, "F 2p": 5, "the rest": 2}, "other_spins_edge_below_the_valence_band_top_eV": 0.61, "other_spins_edge_above_the_conduction_band_bottom_eV": 0.93, "top_and_bottom_have_opposite_spins": false}, "structure": {"cell": {"a": 5.201, "c": 15.064}, "sites": [["Ni", "3a", 0, 0, 0], ["Pu", "3b", 0, 0, 0.5], ["F", "18f", 0.0145, 0.3703, 0.7456]], "relaxed_in": "r²SCAN+U (U = 2.4 eV on Ni and 1 eV on Pu)", "starting_structure": "a calculated one from the Alexandria database"}, "ground_state": {"method": "r²SCAN+U", "program": "dft", "energy_above_hull_meV_per_atom": 61, "magnetic_order": "ferrimagnetic"}, "notes_on_the_results": {"notes": ["The remaining notes are on the crystal's structure and ground state.", "The ground state's moments on plutonium are the spins alone, without the orbital moments that spin–orbit coupling brings. The real moments on plutonium, and their order, may be quite different, or they may vanish.", "The electrons with a U may settle in several states, and this is the lowest that a search found in this cell."]}, "run_times": {"this_property": ["r²SCAN+U single point with density of states (8 atoms, 6×6×6 k-mesh, 13×13×13 k-mesh for the density of states, spin-polarised): 35 s on 16 vCPUs (Intel Xeon)."]}}